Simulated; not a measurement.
{"formula": "LiSiF5", "space_group": "C2/c", "property": "relaxed structure and formation energy", "method": {"name": "r²SCAN", "program": "dft", "known_error": "On oxides and halides in our tests, it missed measured formation enthalpies by 0.07 eV per atom and volumes by 1% on average. Its competing phases and elements may have used any of our builds. Put on one zero, their energies agreed within 0.13 meV per atom in nine of ten, but about one magnetic run in fifty ended in another state."}, "notes": ["The hull is built from a list of measured and predicted phases of these elements, in the same method. Most of those were relaxed by a learned potential and then loosely by DFT, which in a few left the potential's cell as it was.", "A label such as F1 counts that element's sites, in the structure's order.", "The formation energy is relative to bcc Li, diamond Si and F₂ molecules.", "Our list of phases has no other structure of this formula, so none was compared.", "The gap of a halide in r²SCAN is typically 25 to 35% too narrow, by our tests."], "values": {"formation_energy_eV_per_atom": -3.344, "energy_above_hull_meV_per_atom": 39, "cohesive_energy_eV_per_atom": 4.86, "band_gap_eV": 8.61, "gap_is_direct": true, "least_direct_gap_eV": 8.61, "density_g_per_cm3": 2.47, "volume_Å3_per_atom": 12.47, "magnetic_order": "none", "dimensions_of_bonding": 3, "is_polar": false, "nearest_neighbours_Å": {"Si–F": 1.65, "Li–F": 1.84}, "neighbours": {"Li": "4 F (2 at 1.84 and 2 at 1.86 Å) [LiF₄ tetrahedron, angles 95 to 117°]", "Si": "6 F (2 at 1.65, 2 at 1.66 and 2 at 1.79 Å) [SiF₆ octahedron]", "F1": "2 Si at 1.79 Å (145° apart)", "F2": "1 Si at 1.65 Å and 1 Li at 1.86 Å", "F3": "1 Si at 1.66 Å and 1 Li at 1.84 Å"}, "shortest_distances_of_other_pairs_Å": {"Li–Si": 3.24, "Si–Si": 3.4, "Li–Li": 3.92}, "lowest_mixture_of_other_formulas": [{"formula": "Li2SiF6", "space_group": "P321", "share_of_atoms": 0.643, "formation_energy_eV_per_atom": -3.384, "structure_is_from": "the Materials Project"}, {"formula": "SiF4", "space_group": "I-43m", "share_of_atoms": 0.357, "formation_energy_eV_per_atom": -3.381, "structure_is_from": "the Materials Project"}], "energy_above_that_mixture_meV_per_atom": 39}, "structure": {"cell": {"a": 6.568, "b": 8.472, "c": 6.81, "beta": 112.83}, "sites": [["Li", "4e", 0, 0.326, 0.25], ["Si", "4a", 0, 0, 0], ["F", "4e", 0, 0.9361, 0.25], ["F", "8f", 0.0887, 0.1769, 0.098], ["F", "8f", 0.2404, 0.4397, 0.427]], "relaxed_in": "r²SCAN", "before_relaxation": {"source": "a calculated one from the Alexandria database", "space_group": "C2/c", "cell": {"a": 6.983, "b": 8.371, "c": 7.021, "beta": 114.62}, "sites": [["Li", "4e", 0, 0.344, 0.25], ["Si", "4a", 0, 0, 0], ["F", "4e", 0, 0.9454, 0.25], ["F", "8f", 0.0436, 0.1921, 0.0714], ["F", "8f", 0.2389, 0.4685, 0.4017]]}}, "notes_on_the_results": {"notes": ["DFT reaches this structure both by itself and after a learned potential has taken the relaxation's first steps. No distortion of lower symmetry was looked for, except any that an order of spins or orbitals brings, so the crystal may be unstable against one.", "Through its 4 F, Li shares corners with 4 Si. Through its 6 F, Si shares corners with 4 Li and 2 Si (Si–F–Si 145°).", "No moments survive from a start with parallel spins.", "The band gap is direct, at Γ."]}, "run_times": {"relaxation_and_ground_state": ["The learned potential PET-MAD, first guess at the structure, which DFT may not use (14 atoms): 21 s on 4 vCPUs (AMD EPYC).", "r²SCAN single point, 2 runs (14 atoms, 63 k-points, spin-polarised): 8 s each on 4 vCPUs (AMD EPYC).", "r²SCAN single point (14 atoms, 245 k-points): 4 s on 16 vCPUs (AMD EPYC).", "r²SCAN relaxation (14 atoms, 63 k-points, 7 steps): 8 s on 16 vCPUs (Intel Xeon).", "r²SCAN relaxation (14 atoms, 32 k-points, 9 steps): 7 s on 4 vCPUs (AMD EPYC).", "r²SCAN single point with band energies (14 atoms, 63 k-points, bands at 114 k-points): 4 s on 16 vCPUs (AMD EPYC).", "r²SCAN single point with band energies (14 atoms, 63 k-points, bands at 5 k-points): 6 s on 4 vCPUs (AMD EPYC).", "Together these used 7.6 vCPU-minutes."]}}